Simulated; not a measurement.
{"property": "how strain changes a hop's barrier", "host": "4H-SiC", "formula": "SiC", "defect": "an interstitial Cr", "symbol": "Cr_i", "method": "Plane-wave PAW DFT, in a supercell of 160 sites with one k-point away from Γ, Gaussian smearing of 0.01 eV and no symmetry, at 0 K and without vibrations, dispersion or spin–orbit coupling. The starts are the lowest form and the highest saddle of the lowest path for long-range travel that a search with elastic bands had found in r²SCAN, without strain and with an older build. r²SCAN relaxed the atoms to 0.005 eV/Å without strain, and to 0.01 at each strain of the series. The saddle, to twice those forces, came from a minimum-mode search that tested its curvature and order once but not its ends, and was mostly followed by relaxations across that mode and our own Newton steps along it. HSE06 and PBEsol each moved the atoms again, without strain. Each method has its own lattice and elastic constants, and its cutoff's middle is 570 eV in r²SCAN, 390 eV in HSE06 and 390 eV in PBEsol. Each relaxed cell was searched for lower electronic states, with an open shell's net spin held. A strained one starts from the unstrained structure and magnetic order, so another form may come lower under strain. Dipoles come from the stress less the perfect supercell's, averaged over the defect's own symmetry.", "known_error": "This kind missed its check against measurements. The main methods missed five measured migration volumes, all small, by 93% of their mean size on average. Only one was in a host with a gap, germanium, where r²SCAN has the right sign but over twice the size. No saddle's anisotropy was checked. A migration volume can depend on the supercell's size, mostly in oxides and Ge. In r²SCAN a larger supercell changed 13 of 77 migration volumes by over 10% and 0.5 Å³, with a median of 19% among those. Ten of them were among the 32 in oxides, and two among the five in Ge.", "definitions": "Strain and stress are positive in tension. The conventional cell's a lies along x and its b in the plane of x and y, and tensors are listed as xx, yy, zz, yz, xz and xy. The elastic dipole is minus the formation energy's slope in the strain, with the atoms' chemical potentials fixed. The relaxation volume is that energy's slope in the pressure, where 1 Å³ is 6.24 meV/GPa. It's the crystal's change of volume at a fixed number of sites. An atom's listed neighbours are only its nearest, and may leave out bonds that are over about a tenth longer. The barrier is the saddle's energy over the lowest form's, which needn't lie beside it, and leaves out the defect's formation. The migration dipole is the saddle's less the mean over the lowest form's orientations, and a positive migration volume means that pressure raises the barrier. Under biaxial strain the crystal is a film on the named plane with a free face, and under uniaxial stress a bar along the named direction with free sides, both by linear elasticity. Slopes are for the printed orientation under each equivalent plane or direction. The series takes at each sign the one that lowers the energy most, as if the defect could turn, and does so for the form and the saddle separately, so it gives the easiest copy of this hop, which needn't be enough for long-range travel. The barrier's slopes hold only while a strain splits the lowest form's orientations by less than kT.", "notes": ["By the search, a change of spin on the way could lower the barrier.", "This charge needn't be the stable one at a given Fermi level.", "The series changes the barrier by more than the margin at which the search met another form. No such rival was strained, so at the larger strains this needn't be the barrier to travel.", "Without strain, one such path runs only within one plane, or any equivalent one, and the search found none as low that spreads further.", "All the methods share a supercell and k-point that needn't have the host's symmetry. Where an unpaired electron has nearly equal orbitals to choose from, that can pick one or turn the dipole.", "In HSE06 the program doubted the state or energy of the saddle (changed_orbitals).", "In r²SCAN the search for lower electronic states lowered the saddle by 0.24 eV, and the values are for that lower state.", "At a biaxial strain of -2% in r²SCAN, the saddle may have changed its form, as an atom moved 0.35 Å and its energy is 88 meV lower than the stresses account for.", "At a biaxial strain of +2% in r²SCAN, the saddle may have changed its form, as an atom moved 0.42 Å, its spin moved and its energy is 356 meV lower than the stresses account for.", "At some strains the program doubted the state or energy of the saddle (changed_orbitals, lower_energy_magnetic_state)."], "host_crystal": {"space_group": "P6_3mc", "a_b_c_Å": {"r²SCAN": [3.078, 3.078, 10.077], "HSE06": [3.073, 3.073, 10.056], "PBEsol": [3.078, 3.078, 10.075]}, "volume_per_atom_Å3": {"r²SCAN": 10.33, "HSE06": 10.28, "PBEsol": 10.33}, "bulk_modulus_GPa": {"r²SCAN": 227, "HSE06": 233, "PBEsol": 222}, "elastic_constants_in_r²SCAN_GPa": {"C11": 525, "C12": 108, "C13": 51, "C33": 573, "C44": 172, "C66": 208}, "band_gap_eV": {"r²SCAN": 2.61, "HSE06": 3.15, "PBEsol": 2.12}, "gap_under_pressure_meV_per_GPa": {"r²SCAN": 2.3, "HSE06": 2.4, "PBEsol": 1.1}}, "lowest_form": {"charge": 0, "net_spin_μB": 0, "structure_in_r²SCAN": {"point_group_within_0.1_Å": "3m", "in_words": "One Cr lies between the sites, with 3 Si at 2.13 Å, 6 C at 2.15 to 2.28 Å and 3 Si at 2.46 to 2.47 Å.", "nearest_atoms_Å": ["Cr 0.00 0.00 0.00", "Si -1.69 0.97 -0.85", "Si 0.00 -1.95 -0.85", "Si 1.69 0.98 -0.85", "C -1.61 0.93 1.08", "C -0.01 -1.86 1.09", "C 1.61 0.94 1.08", "C 0.00 1.78 -1.42", "C -1.54 -0.89 -1.42", "C 1.54 -0.89 -1.42", "Si 1.55 -0.89 1.70", "Si 0.00 1.79 1.70", "Si -1.55 -0.90 1.70"]}, "Bader_charges_and_volumes_in_r²SCAN": "Cr +0.28 e and 9.0 Å³; the perfect host's C -2.89 e and 16.5 Å³; the perfect host's Si +2.89 e and 4.2 Å³", "elastic_dipole_eV": {"r²SCAN": [15.1, 15.1, 2.9, 0.0, 0.0, 0.0], "HSE06": [14.6, 14.6, 2.7, 0.0, 0.0, 0.0], "PBEsol": [13.8, 13.8, 0.7, 0.0, 0.0, 0.0]}, "relaxation_volume_Å3": {"r²SCAN": 7.7, "HSE06": 7.3, "PBEsol": 6.8}}, "saddle": {"charge": 0, "net_spin_μB": 2, "structure_in_r²SCAN": {"point_group_within_0.04_Å": "1", "in_words": "One Cr lies between the sites, with 1 C at 1.78 Å, 2 C at 2.04 to 2.13 Å, 2 Si at 2.04 to 2.10 Å, 1 Si at 2.32 Å and 1 Si at 2.48 Å. The host's other largest moves are Si by 0.57 Å, Si by 0.45 Å and C by 0.30 Å. The largest moments, in μB, are 1.59 on Cr.", "nearest_atoms_Å": ["Cr 0.00 0.00 0.00", "C -1.38 0.49 1.01", "Si 0.63 -0.69 1.81", "C 0.37 -0.44 -1.96", "Si -1.34 0.45 -1.55", "C 1.92 0.39 0.83", "Si 1.91 0.44 -1.25", "Si 0.28 -2.18 -1.14"]}, "Bader_charges_and_volumes_in_r²SCAN": "Cr +0.19 e and 10.4 Å³", "elastic_dipole_eV": {"r²SCAN": [18.8, 13.5, 41.8, -4.2, 5.2, -1.8], "HSE06": [20.1, 15.2, 37.2, -4.7, 6.6, -3.3], "PBEsol": [18.2, 12.8, 37.0, -3.9, 4.6, -1.9]}, "relaxation_volume_Å3": {"r²SCAN": 17.5, "HSE06": 16.7, "PBEsol": 16.4}}, "hop": {"largest_moves_between_its_ends": "Cr by (-0.5, -1.6, 0.3) Å", "barrier_eV": {"r²SCAN": 3.16, "HSE06": 3.32, "PBEsol": 3.19}, "migration_dipole_eV": {"r²SCAN": [3.8, -1.6, 39.0, -4.2, 5.2, -1.8], "HSE06": [5.5, 0.6, 34.5, -4.7, 6.6, -3.3], "PBEsol": [4.4, -1.0, 36.3, -3.9, 4.6, -1.9]}, "migration_volume_Å3": {"r²SCAN": 9.8, "HSE06": 9.4, "PBEsol": 9.7}, "slopes_of_the_barrier": {"meV_per_%_of_biaxial_strain": {"(0 0 1)": {"r²SCAN": 47, "HSE06": 9, "PBEsol": 44}}, "meV_per_%_of_strain_under_uniaxial_stress": {"[1 0 0]": {"r²SCAN": -13, "HSE06": -26, "PBEsol": -16}, "[1 1 0]": {"r²SCAN": 53, "HSE06": 53, "PBEsol": 53}, "[0 1 0]": {"r²SCAN": 17, "HSE06": -17, "PBEsol": 14}}}, "classical_rates_with_an_assumed_prefactor_of_1e13_per_s": {"at_400_°C": {"log10_of_hops_per_s": {"r²SCAN": -10.6, "HSE06": -11.9, "PBEsol": -10.8}, "factor_at_1_GPa_of_pressure": {"r²SCAN": 0.35, "HSE06": 0.36, "PBEsol": 0.35}, "range_of_the_methods_in_decades": 1.3}, "at_1000_°C": {"log10_of_hops_per_s": {"r²SCAN": 0.5, "HSE06": -0.2, "PBEsol": 0.4}, "factor_at_1_GPa_of_pressure": {"r²SCAN": 0.57, "HSE06": 0.59, "PBEsol": 0.58}, "range_of_the_methods_in_decades": 0.7}}}, "agreement_of_the_methods": "Each of the defect's volumes and slopes has 3 methods. Of the 7 that aren't close to zero, they differ on the sign of 1 (the uniaxial slope for the barrier on [0 1 0]), and their range is a median 12% of the largest size.", "series_in_r²SCAN": {"hydrostatic_pressure": {"volume_change_%": [-1.5, 0.0, 1.5], "pressure_GPa": [3.51, 0.0, -3.3], "lowest_form": {"change_in_formation_energy_meV": [168, 0, -161], "mean_distance_from_Cr_to_its_3_nearest_Si_Å": [2.125, 2.131, 2.137]}, "saddle": {"change_in_formation_energy_meV": [378, 0, -367], "mean_distance_from_Cr_to_its_1_nearest_C_Å": [1.777, 1.784, 1.792]}, "barrier_eV": [3.365, 3.155, 2.949]}, "biaxial_strain_on_(0 0 1)": {"strain_%": [-2.0, -1.0, 0.0, 1.0, 2.0], "stress_GPa": [-13.58, -6.51, 0.0, 5.98, 11.45], "volume_change_per_unit_strain": 1.82, "lowest_form": {"change_in_formation_energy_meV": [617, 302, 0, -290, -568], "mean_distance_from_Cr_to_its_3_nearest_Si_Å": [2.101, 2.115, 2.131, 2.147, 2.163]}, "saddle": {"change_in_formation_energy_meV": [316, 229, 0, -264, -1005], "mean_distance_from_Cr_to_its_1_nearest_C_Å": [1.895, 1.794, 1.784, 1.795, 1.96]}, "barrier_eV": [2.854, 3.082, 3.155, 3.181, 2.718]}, "uniaxial_stress_along_[1 0 0]_unless_another_is_named": {"strain_%": [-1.0, 0.0, 1.0], "stress_GPa": [-5.12, 0.0, 4.86], "volume_change_per_unit_strain": 0.73, "lowest_form": {"change_in_formation_energy_meV": [114, 0, -116], "mean_distance_from_Cr_to_its_3_nearest_Si_Å": [2.125, 2.131, 2.137]}, "saddle": {"direction": ["[1 1 0]", null, "[1 0 0]"], "change_in_formation_energy_meV": [58, 0, -132], "mean_distance_from_Cr_to_its_1_nearest_C_Å": [1.785, 1.784, 1.805]}, "barrier_eV": [3.099, 3.155, 3.138]}}, "run_times": ["r²SCAN relaxation and search for lower states of the perfect supercell, in the DFT code (160 atoms): 89 s on 8 vCPUs (AMD EPYC).", "r²SCAN relaxation and search for lower states, in the DFT code (161 atoms): 270 s on 8 vCPUs (Intel Xeon).", "r²SCAN relaxations and searches for lower states under strain of the perfect supercell, in the DFT code, 4 runs (160 atoms): 114 to 222 s each on 8 vCPUs (AMD EPYC).", "r²SCAN relaxations and searches for lower states under strain, in the DFT code (161 atoms): 2,407 s on 8 vCPUs (Intel Xeon).", "r²SCAN saddle search and search for lower states, in the DFT code (161 atoms): 2,463 s on 8 vCPUs (Intel Xeon).", "r²SCAN saddle searches and searches for lower states under strain, in the DFT code (161 atoms): 15,483 s on 8 vCPUs (Intel Xeon).", "HSE06 relaxation and search for lower states of the perfect supercell, in the DFT code (160 atoms): 23 s on one H100.", "HSE06 relaxation and search for lower states, in the DFT code (161 atoms): 48 s on one H100.", "HSE06 saddle search and search for lower states, in the DFT code (161 atoms): 195 s on one H100.", "PBEsol relaxation and search for lower states of the perfect supercell, in the DFT code (160 atoms): 33 s on 8 vCPUs (AMD EPYC).", "PBEsol relaxation and search for lower states, in the DFT code (161 atoms): 71 s on 8 vCPUs (AMD EPYC).", "PBEsol saddle search and search for lower states, in the DFT code (161 atoms): 543 s on 8 vCPUs (AMD EPYC)."]}